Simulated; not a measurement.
{"formula": "Tl2PdCr2S6", "space_group": "C2/m", "property": "effective masses", "method": {"name": "r²SCAN without spin–orbit coupling or phonons, as the bare bands' conductivity masses, averaged over each edge's carriers at 300 K", "program": "The DFT code and BoltzTraP2 26.3.1", "known_error": "We have no test on magnets, whose masses depend strongly on the functional."}, "notes": ["A carrier's mass is the harmonic mean over directions.", "The distance to the next band is the least at one k-point, among the states within 0.1 eV of the edge.", "Spin–orbit coupling on its heavy atoms can change the masses markedly.", "The moments are held in their order, which a real crystal may have lost at 300 K. Another order, even of nearly the same energy, can halve or double a heavy mass.", "The remaining notes are on the crystal's structure and ground state.", "r²SCAN can choose the wrong magnetic order, or give one to a crystal that really has none."], "caution": "Some of these results are doubtful; see the notes after them.", "structure": {"cell": {"a": 6.128, "b": 10.636, "c": 7.702, "beta": 105.94}, "sites": [["Tl", "4g", 0, 0.1704, 0], ["Pd", "2c", 0, 0, 0.5], ["Cr", "4h", 0, 0.3329, 0.5], ["S", "4i", 0.2713, 0, 0.3242], ["S", "8j", 0.2265, 0.1658, 0.6728]], "relaxed_in": "r²SCAN", "starting_structure": "a calculated one from the Alexandria database"}, "values": {"electron_mass_mₑ": 1.6, "electron_masses_by_direction_mₑ": {"at 15° from the normal to the ab plane": 0.82, "along b": 2.1, "at 15° from a": 5.5}, "electron_density_of_states_mass_mₑ": 4.3, "effective_density_of_conduction_states_at_300_K_per_cm3": 2.2e+20, "distance_to_the_next_conduction_band_of_its_spin_eV": 0.01, "hole_mass_mₑ": 0.8, "hole_masses_by_direction_mₑ": {"at 3° from c": 0.36, "along b": 2.0, "at 3° from the normal to the bc plane": 2.2}, "hole_density_of_states_mass_mₑ": 1.3, "effective_density_of_valence_states_at_300_K_per_cm3": 3.6e+19, "distance_to_the_next_valence_band_of_its_spin_eV": 0.15}, "ground_state": {"method": "r²SCAN", "program": "dft", "energy_above_hull_meV_per_atom": 29, "magnetic_order": "antiferromagnetic"}, "notes_on_the_results": {"notes": ["HSE06 puts a band edge in another valley, so the masses may differ from these.", "The real crystal may be a metal, without these band edges.", "The magnetic cell is twice as large as the crystal's primitive cell. That folds the bands, so the next band can be the same one, brought from another wavevector.", "The remaining notes are on the crystal's structure and ground state.", "Without a U, the gap in r²SCAN of a compound with moments on an open d shell can be several times too narrow."]}, "run_times": {"this_property": ["r²SCAN single point with band energies, 7 runs (22 atoms, 80 k-points, spin-polarised): from 39 s (bands at 262 k-points) to 2.3 min (bands at 320 k-points) on 16 vCPUs, summing to 11 min.", "BoltzTraP2, band interpolation and Boltzmann transport (22 atoms, 12 bands, 797 irreducible k-points): 23 s on 4 vCPUs (Intel Xeon).", "Together these used 2.8 vCPU-hours."]}}